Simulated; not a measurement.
{"formula": "SrRu2Ge2B", "space_group": "P4/mmm", "property": "relaxed structure and formation energy", "method": {"name": "r²SCAN", "program": "dft", "known_error": "On alloys and other crystals with few anions or none in our tests, it missed measured formation enthalpies by 0.05 eV per atom and volumes by 1.5% on average. Its competing phases and elements may have used any of our builds. Put on one zero, their energies agreed within 0.13 meV per atom in nine of ten, but about one magnetic run in fifty ended in another state."}, "notes": ["A learned potential took the relaxation's first steps, and DFT finished it. No distortion of lower symmetry was looked for, except any that an order of spins or orbitals brings, so the crystal may be unstable against one.", "The hull is built from a list of measured and predicted phases of these elements, in the same method. Most of those were relaxed by a learned potential and then loosely by DFT, which in a few left the potential's cell as it was.", "In our tests the cohesive energies of 22 transition metals missed by 0.4 eV per atom on average, and a compound carries its elements' errors in proportion.", "The states at the Fermi level are averaged over about 0.1 eV.", "Our list of phases has no other structure of this formula, so none was compared."], "structure": {"cell": {"a": 4.179, "c": 5.68}, "sites": [["Sr", "1a", 0, 0, 0], ["Ru", "2e", 0, 0.5, 0.5], ["Ge", "2h", 0.5, 0.5, 0.2336], ["B", "1b", 0, 0, 0.5]], "relaxed_in": "r²SCAN", "before_relaxation": {"source": "a calculated one, made by putting other elements into a structure from the Materials Project or the Crystallography Open Database and relaxing it with the learned potential PET-OMat", "space_group": "P4/mmm", "cell": {"a": 4.205, "c": 5.708}, "sites": [["Sr", "1a", 0, 0, 0], ["Ru", "2e", 0, 0.5, 0.5], ["Ge", "2h", 0.5, 0.5, 0.2334], ["B", "1b", 0, 0, 0.5]]}}, "values": {"formation_energy_eV_per_atom": -0.475, "energy_above_hull_meV_per_atom": 46, "cohesive_energy_eV_per_atom": 5.2, "band_gap_eV": 0.0, "states_at_fermi_level_per_eV_per_atom": 0.35, "unenhanced_sommerfeld_coefficient_mJ_per_K2_per_mol_of_atoms": 0.82, "density_g_per_cm3": 7.46, "volume_Å3_per_atom": 16.53, "magnetic_order": "none", "dimensions_of_bonding": 3, "is_polar": false, "nearest_neighbours_Å": {"Ru–B": 2.09, "Ru–Ge": 2.58, "Sr–B": 2.84}, "neighbours": {"Sr": "2 B at 2.84 Å (180° apart), 8 Ge at 3.24 Å and 8 Ru at 3.53 Å", "Ru": "2 B at 2.09 Å (180° apart), 4 Ge at 2.58 Å, 4 Ru at 2.95 Å and 4 Sr at 3.53 Å", "Ge": "4 Ru at 2.58 Å, 1 Ge at 2.65 Å and 4 Sr at 3.24 Å [1 more Ge at 3.03 Å]", "B": "4 Ru at 2.09 Å and 2 Sr at 2.84 Å [BRu₄Sr₂ octahedron]"}, "lowest_mixture_of_other_formulas": [{"formula": "SrRu2Ge2", "space_group": "Fddd", "share_of_atoms": 0.708, "formation_energy_eV_per_atom": -0.55, "structure_is_by_analogy": true}, {"formula": "SrB6", "space_group": "Pm-3m", "share_of_atoms": 0.175, "formation_energy_eV_per_atom": -0.527, "structure_is_from": "the Materials Project"}, {"formula": "Ru2Ge3", "space_group": "Pbcn", "share_of_atoms": 0.083, "formation_energy_eV_per_atom": -0.326, "structure_is_from": "the Materials Project"}, {"formula": "RuB", "space_group": "P-6m2", "share_of_atoms": 0.033, "formation_energy_eV_per_atom": -0.356, "structure_is_by_analogy": true}], "energy_above_that_mixture_meV_per_atom": 46}, "notes_on_the_results": {"notes": ["The formation energy is relative to fcc Sr (ferromagnetic in r²SCAN, unlike the real metal; the moments lower that metal by about 8 meV per Sr atom), hcp Ru, diamond Ge and α-rhombohedral B.", "No lower state came from starting with parallel spins."]}, "run_times": {"relaxation_and_ground_state": ["The learned potential PET-MAD, first guess at the structure, which DFT may not use (6 atoms): 10 s on 4 vCPUs (AMD EPYC).", "r²SCAN single point, 5 runs (6 atoms): from 5 s (300 k-points, light settings) to 8 s (300 k-points, spin-polarised, light settings) on 4 vCPUs (AMD EPYC), summing to 36 s.", "r²SCAN relaxation (6 atoms, 392 k-points, 6 steps): 10 s on 4 vCPUs (AMD EPYC).", "r²SCAN relaxation (6 atoms, 864 k-points, 4 steps): 8 s on 16 vCPUs (AMD EPYC).", "r²SCAN single point with band energies (6 atoms, 490 k-points, bands at 207 k-points): 11 s on 4 vCPUs (AMD EPYC).", "Together these used 6.6 vCPU-minutes."]}}